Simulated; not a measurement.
{"formula": "Li2CrCl4", "space_group": "C2/m", "property": "altermagnetism and spin splitting", "method": {"name": "r²SCAN+U (U = 1 eV on Cr)", "program": "dft", "known_error": "Its classing of a given order agreed with a second analysis for all 137 antiferromagnets in our tests, so it is as sure as the calculated order and structure."}, "notes": ["The remaining notes are on the crystal's structure and ground state.", "In our tests on five chlorides and bromides, the gap in r²SCAN with a U was up to 1.5 eV too narrow.", "r²SCAN+U can choose the wrong magnetic order, or give one to a crystal that really has none."], "values": {"is_altermagnet": false, "largest_spin_moment_within_a_sphere_μB": 3.45}, "structure": {"cell": {"a": 7.393, "b": 10.086, "c": 3.727, "beta": 93.33}, "sites": [["Li", "4e", 0.25, 0.25, 0], ["Cr", "2c", 0, 0, 0.5], ["Cl", "4h", 0, 0.2396, 0.5], ["Cl", "4i", 0.2427, 0, 0.9558]], "relaxed_in": "r²SCAN+U (U = 1 eV on Cr)", "starting_structure": "a calculated one from the Materials Project"}, "ground_state": {"method": "r²SCAN+U", "program": "dft", "energy_above_hull_meV_per_atom": 7, "magnetic_order": "antiferromagnetic"}, "notes_on_the_results": {"notes": ["In the calculated order, spins are opposed in all of the Cr–Cr pairs at 3.73 Å. The real crystal's pattern can be another.", "It isn't an altermagnet, since a translation takes one spin's atoms to the other's, which makes the two spins' bands the same at every k-point. None of the orders that were searched is one.", "The remaining notes are on the crystal's structure and ground state.", "The crystal lies 7 meV per atom above another structure of this formula, one from the Materials Project in space group C2/c."]}}